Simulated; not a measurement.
{"formula": "Hf2V4Cu3C3", "space_group": "C2/c", "property": "plasma frequency and Fermi velocity", "method": {"name": "r²SCAN", "program": "The DFT code and BoltzTraP2 26.3.1", "known_error": "In our tests on 28 metals, its plasma frequencies missed the measured ones by 13% in the median and were mostly too high, most of all in the magnets Fe and FeSn, at 1.7 and 2.6 times the measured."}, "notes": ["BoltzTraP2 interpolated the bands from 4016 irreducible k-points. The sums over the Fermi surface are at 300 K, without spin–orbit coupling. The plasma frequency is Drude's, unscreened. All electrons are taken to have one mean free path λ, which isn't calculated. Correlations that make electrons heavier are left out."], "values": {"plasma_frequency_eV": 2.87, "rms_fermi_velocity_1e5_m_per_s": 2.39, "resistivity_times_mean_free_path_1e-16_ohm_m2": 15.3, "lowest_plasma_frequency_eV": 2.53, "highest_plasma_frequency_eV": 3.27, "resistivity_times_mean_free_path_along_best_axis_1e-16_ohm_m2": 12.4, "resistivity_times_mean_free_path_along_worst_axis_1e-16_ohm_m2": 18.9}, "structure": {"cell": {"a": 8.926, "b": 5.149, "c": 13.103, "beta": 103.22}, "sites": [["Hf", "8f", 0.0417, 0.0806, 0.8835], ["V", "8f", 0.1098, 0.4083, 0.0808], ["V", "8f", 0.227, 0.4201, 0.4192], ["Cu", "4e", 0, 0.4276, 0.25], ["Cu", "8f", 0.2442, 0.1592, 0.2514], ["C", "4c", 0.25, 0.25, 0], ["C", "8f", 0.085, 0.2551, 0.5]], "relaxed_in": "r²SCAN", "starting_structure": "a calculated one from the Open Quantum Materials Database"}, "ground_state": {"method": "r²SCAN", "program": "dft", "energy_above_hull_meV_per_atom": 54, "magnetic_order": "none"}, "notes_on_the_results": {"notes": ["The plasma frequency is 3.27 eV at 12° from a, 2.77 along b and 2.53 at 12° from the normal to the ab plane, with a root mean square of 2.87. On their own k-mesh, these sums have 0.67 states per eV and atom at the Fermi level.", "The resistivity times λ is 12.4 × 10⁻¹⁶ Ω m² at 14° from a, 16.1 along b and 18.9 at 14° from the normal to the ab plane, with a harmonic mean of 15.3."]}, "run_times": {"this_property": ["r²SCAN single point with band energies, 17 runs (24 atoms, 192 k-points): from 32 s (bands at 198 k-points) to 6.5 min (bands at 320 k-points) on 16 vCPUs, summing to 35 min.", "BoltzTraP2, band interpolation and Boltzmann transport, 4 runs (24 atoms, 12 bands): from 4 s (82 irreducible k-points) to 12 s (523 irreducible k-points) on 4 vCPUs, summing to 32 s.", "BoltzTraP2, band interpolation and Boltzmann transport (24 atoms, 12 bands, 4,016 irreducible k-points): 37 s on 32 vCPUs (AMD EPYC).", "Together these used 9.6 vCPU-hours."]}}